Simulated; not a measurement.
{"formula": "CaMg2ZnF8", "space_group": "Cmmm", "property": "phonon spectrum", "method": {"name": "harmonic phonons by finite displacements in r²SCAN", "program": "The DFT code for the forces and phonopy 4.13 for the interpolation, with our own scripts for the force constants and sums", "known_error": "In our tests of r²SCAN on insulators without moments, the highest optical frequency at Γ, without any longitudinal shift, was typically 1.3% from the measured one (91 crystals) and the entropy at 298 K 1.2% (62), with nine in ten within about 6 and 4%, but one soft polar mode was 30% too low."}, "notes": ["The force constants are from frozen waves at 10 distinct wavevectors, on a superlattice that is at least 12 Å across.", "The LO–TO splitting is from Born charges and ε∞ found by perturbation theory with r²SCAN.", "The optical frequencies at Γ are without the shift of the longitudinal modes.", "The sums over the modes are given whether or not the crystal survives to each temperature, and leave out anharmonicity and thermal expansion.", "An instability between the calculated wavevectors could be missed, as could a weak one to a uniform strain.", "The Debye temperature is that of a Debye spectrum with the same mean frequency, and can lie far from the usual one, which rests on the sound waves.", "The dispersion's lines are in the reciprocal axes of the conventional cell, and run from Γ up to the wave that doubles the primitive cell. A point with * is interpolated, which is least sure for the lowest branches, and can make a real mode imaginary. At ζ = 0 the longitudinal modes have their shift for that direction.", "Wavevectors q are in the reciprocal axes of the conventional cell.", "The remaining notes are on the crystal's structure and ground state.", "The gap of a halide in r²SCAN is typically 25 to 35% too narrow, by our tests."], "structure": {"cell": {"a": 6.734, "b": 6.839, "c": 6.356}, "sites": [["Ca", "2a", 0, 0, 0], ["Mg", "4l", 0, 0.5, 0.2587], ["Zn", "2d", 0, 0, 0.5], ["F", "4i", 0, 0.3228, 0], ["F", "4j", 0, 0.3052, 0.5], ["F", "8o", 0.2081, 0, 0.2709]], "relaxed_in": "r²SCAN", "starting_structure": "a calculated one from the Alexandria database"}, "values": {"has_imaginary_modes": false, "highest_frequency_cm-1": 598, "optical_frequencies_at_gamma_cm-1": [57, 99, 143, 159, 162, 168, 173, 178, 183, 217, 222, 241, 256, 269, 271, 292, 292, 320, 336, 344, 346, 357, 358, 368, 373, 385, 394, 441, 449, 458, 470, 487, 507], "highest_longitudinal_frequency_at_gamma_cm-1": 598, "frequencies_at_zone_boundary_cm-1": {"q = (1, 0, 0)": [65, 79, 80, 89, 95, 122, 136, 149, 150, 164, 183, 187, 213, 231, 243, 254, 258, 270, 294, 299, 308, 322, 333, 355, 368, 373, 384, 411, 425, 427, 449, 452, 460, 467, 480, 503], "q = (0, 0, 1/2)": [69, 85, 89, 95, 103, 109, 127, 162, 166, 166, 191, 198, 219, 250, 253, 262, 264, 270, 277, 298, 316, 330, 346, 350, 353, 358, 359, 385, 385, 423, 450, 458, 482, 497, 513, 539], "q = (1, 0, 1/2)": [78, 83, 108, 110, 120, 133, 138, 143, 152, 165, 185, 185, 208, 212, 224, 234, 270, 289, 312, 318, 346, 349, 351, 354, 371, 373, 374, 374, 381, 386, 452, 460, 468, 477, 480, 503], "q = (1/2, 1/2, 0)": [89, 100, 114, 117, 117, 125, 145, 164, 170, 172, 182, 193, 202, 221, 239, 240, 244, 270, 275, 308, 312, 322, 342, 350, 356, 356, 385, 396, 410, 412, 417, 431, 459, 488, 530, 569], "q = (1/2, 1/2, 1/2)": [110, 114, 114, 124, 125, 132, 142, 143, 167, 185, 204, 220, 230, 237, 247, 248, 248, 252, 269, 298, 301, 308, 315, 342, 350, 355, 371, 372, 409, 420, 449, 451, 472, 512, 520, 530]}, "dispersion_cm-1": {"(ζ, 0, 0)": {"ζ = 0": [0, 0, 0, 57, 105, 143, 159, 162, 168, 173, 183, 193, 217, 241, 256, 259, 269, 271, 292, 292, 320, 336, 344, 346, 357, 358, 368, 373, 385, 394, 441, 449, 470, 487, 507, 598], "ζ = 1/2": [52, 89, 95, 116, 125, 127, 152, 153, 159, 161, 177, 182, 195, 207, 242, 245, 246, 273, 298, 308, 326, 339, 343, 354, 358, 361, 380, 388, 398, 405, 418, 429, 477, 488, 508, 572], "ζ = 1": [65, 79, 80, 89, 95, 122, 136, 149, 150, 164, 183, 187, 213, 231, 243, 254, 258, 270, 294, 299, 308, 322, 333, 355, 368, 373, 384, 411, 425, 427, 449, 452, 460, 467, 480, 503]}, "(0, ζ, 0)": {"ζ = 0": [0, 0, 0, 57, 99, 143, 159, 162, 173, 178, 183, 217, 222, 232, 241, 256, 269, 271, 292, 293, 320, 336, 344, 346, 357, 358, 369, 373, 385, 441, 449, 458, 470, 487, 507, 548], "ζ = 1/2": [50, 61, 82, 98, 120, 134, 149, 159, 161, 175, 194, 217, 222, 223, 240, 246, 260, 263, 286, 293, 305, 308, 335, 354, 366, 368, 369, 400, 407, 442, 450, 451, 458, 468, 505, 536], "ζ = 1": [65, 79, 80, 89, 95, 122, 136, 149, 150, 164, 183, 187, 213, 231, 243, 254, 258, 270, 294, 299, 308, 322, 333, 355, 368, 373, 384, 411, 425, 427, 449, 452, 460, 467, 480, 503]}, "(0, 0, ζ)": {"ζ = 0": [0, 0, 0, 57, 99, 143, 159, 162, 168, 173, 178, 183, 217, 222, 241, 256, 271, 271, 292, 292, 320, 337, 344, 357, 358, 368, 373, 385, 394, 441, 449, 458, 468, 487, 507, 548], "ζ = 1/4*": [37, 50, 72, 92, 100, 118, 143, 156, 165, 167, 191, 207, 207, 237, 244, 251, 268, 279, 289, 308, 311, 317, 350, 351, 358, 365, 374, 380, 389, 428, 449, 458, 477, 500, 503, 545], "ζ = 1/2": [69, 85, 89, 95, 103, 109, 127, 162, 166, 166, 191, 198, 219, 250, 253, 262, 264, 270, 277, 298, 316, 330, 346, 350, 353, 358, 359, 385, 385, 423, 450, 458, 482, 497, 513, 539]}}, "density_of_states": {"bin_width_cm-1": 40, "percent_of_modes": [0, 2, 9, 11, 10, 8, 10, 8, 10, 10, 6, 7, 5, 2, 1]}, "mean_frequency_cm-1": 283, "mean_frequency_by_element_cm-1": {"Ca": 254, "Mg": 330, "Zn": 186, "F": 287}, "debye_temperature_of_the_mean_frequency_K": 543, "widest_gap_cm-1": 0, "zero_point_energy_meV_per_atom": 52.7, "vibrational_free_energy_meV_per_atom": {"50 K": 53, "100 K": 51, "200 K": 40, "298 K": 21, "600 K": -76, "1000 K": -263}, "vibrational_entropy_J_per_K_mol_atoms": {"50 K": 1.3, "100 K": 5.4, "200 K": 14.8, "298 K": 22.5, "600 K": 38.4, "1000 K": 50.7}, "isochoric_heat_capacity_J_per_K_mol_atoms": {"50 K": 3.2, "100 K": 9.4, "200 K": 17.6, "298 K": 21.0, "600 K": 23.8, "1000 K": 24.5}, "isochoric_specific_heat_at_298_K_J_per_g_K": 0.823, "mean_on_site_force_constant_N_per_m": {"Ca": 193, "Mg": 177, "Zn": 172, "F": 111}, "rms_displacement_along_one_axis_at_298_K_Å": {"Ca": 0.091, "Mg": 0.085, "Zn": 0.085, "F": 0.109}, "rms_displacement_along_one_axis_at_0_K_Å": {"Ca": 0.048, "Mg": 0.052, "Zn": 0.042, "F": 0.064}, "rms_displacement_by_axis_at_298_K_Å": {"Ca": {"a": 0.109, "b": 0.085, "c": 0.077}, "Mg": {"a": 0.081, "b": 0.094, "c": 0.08}, "Zn": {"a": 0.086, "b": 0.093, "c": 0.075}, "F": {"a": 0.112, "b": 0.119, "c": 0.095}}}, "ground_state": {"method": "r²SCAN", "program": "dft", "energy_above_hull_meV_per_atom": 46, "magnetic_order": "none"}, "notes_on_the_results": {"notes": ["The zone's boundary is listed only where a wave doubles the cell. The softest mode there has 46% of its kinetic energy on F and 45% on Ca, and moves the atoms mostly along a. Ca moves furthest.", "The spectrum has no gap wider than 6 cm⁻¹."]}, "run_times": {"this_property": ["r²SCAN single point, 55 runs: from 8 s (12 atoms, 64 k-points) to 18 s (24 atoms, 32 k-points) on 4 vCPUs (AMD EPYC), summing to 12 min.", "r²SCAN single point, 24 runs (48 atoms, 16 k-points): 12 to 17 s each on 16 vCPUs (AMD EPYC), summing to 5.5 min.", "r²SCAN DFPT permittivity and Born charges with their ground state (12 atoms, 72 k-points, further k-points of its own for the field's response): 10 s on 16 vCPUs (AMD EPYC).", "phonopy, phonon spectrum and thermal properties from given force constants (12 atoms): 4 s on 4 vCPUs (AMD EPYC).", "phonopy, phonon density of states from given force constants (12 atoms): 2 s on 4 vCPUs (AMD EPYC).", "phonopy, phonon dispersion from given force constants (12 atoms): 2 s on 4 vCPUs (AMD EPYC).", "Together these used 2.4 vCPU-hours."]}}